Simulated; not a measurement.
{"formula": "VPO4", "space_group": "Pnma", "property": "band gap", "method": {"name": "HSE06, without phonons or spin–orbit coupling", "program": "dft", "known_error": "In our tests on seven magnetic oxides of Ti or V, HSE06's gap was 0.9 to 2.2 eV wider than the measured one."}, "notes": ["HSE06's band edges were sought on its k-mesh, at points where the ground state's bands lie at or near their edges, and where its own levels pointed to a narrower gap. So a place that symmetry doesn't fix is usually taken from those bands, and is only rough.", "Excitations within a partly filled d shell can absorb light far below this gap.", "Coordinates of k are in the reciprocal axes of the conventional cell.", "The remaining notes are on the crystal's structure and ground state.", "r²SCAN+U can choose the wrong magnetic order, or give one to a crystal that really has none."], "values": {"band_gap_eV": 3.08, "gap_type": "indirect", "valence_top_at": "near k = (0.45, 0.41, 0)", "conduction_bottom_at": "zone-boundary point k = (0.5, 0, 0)", "least_direct_gap_eV": 3.17, "least_direct_gap_at": "near k = (0.45, 0.34, 0)", "sizes_of_the_largest_moments_within_atomic_spheres_μB": {"V": 1.52}}, "measured": ["Measured on VPO4 (Cmcm): ordered moment 0.8 μB (for V, at 2 K, by neutron diffraction, on a powder)."], "structure": {"cell": {"a": 9.925, "b": 5.793, "c": 4.873}, "sites": [["V", "4c", 0.2321, 0.25, 0.0227], ["P", "4c", 0.4041, 0.25, 0.5899], ["O", "4c", 0.0538, 0.25, 0.8552], ["O", "4c", 0.3762, 0.25, 0.2855], ["O", "8d", 0.1692, 0.5451, 0.2396]], "relaxed_in": "r²SCAN+U (U = 1 eV on V)", "starting_structure": "a calculated one from the Alexandria database"}, "ground_state": {"method": "r²SCAN+U", "program": "dft", "energy_above_hull_meV_per_atom": 38, "band_gap_eV": 1.42, "magnetic_order": "antiferromagnetic"}, "notes_on_the_results": {"notes": ["The remaining notes are on the crystal's structure and ground state.", "The crystal lies 38 meV per atom above another structure of this formula, a measured one (COD 8103857) in space group Cmcm."]}, "run_times": {"this_property": ["HSE06 single point with band energies (24 atoms, 32 k-points, bands at 2 k-points, spin-polarised): 79 s on 16 vCPUs (AMD EPYC)."]}}